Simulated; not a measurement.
{"reaction": "[Bi(H₂O)₈]³⁺ + H₃SiO₄⁻ ⇌ [Bi(H₃SiO₄)(H₂O)₇]²⁺ + H₂O", "what": "Binding of H₃SiO₄⁻, to give Bi(III) with 1 × silicate, at a net charge of +2", "ligand": {"name": "silicate", "as_a_neutral_molecule": "H₄SiO₄", "SMILES_without_its_movable_protons,_and_with_its_donors_numbered": "[O-:1][Si]([O-:2])([O-:3])[O-:4]"}, "about": "An equilibrium in water at 25 °C and infinite dilution, of the sort that decides what wet etches, cleans and polishes dissolve and keep in solution. A complex here has one central atom, and is given in its lowest form found, with whatever number of bound waters that has. Ions and ligands are crossed to fill series, so many of these species would really precipitate, polymerise or react further, or form too slowly to be seen, and none of that is considered.", "series": ["Binding of H₃SiO₄⁻, to give M(III) with 1 × silicate, at a net charge of +2", "Binding of L, with a charge of −1, to give Bi(III) with 1 × L, at a net charge of +2", "Binding of H₃SiO₄⁻, to give Bi(III) with n × silicate, at a net charge of +3 − n"], "method": {"solvent": "There are two models of the water, both inside a continuum. The fuller one gives each solute 12 explicit outer waters, beyond any that are bound to its centre. The other has no outer waters. The continuum has no hydrogen bonds, and hydrates small or highly charged ions too weakly, so without outer waters a reaction that neutralises charge is often too favourable by many powers of ten.", "structures": "The learned potential OrbMol-v2, with a cheap continuum and corrections from DFT, searched the number of bound waters, the donors, the protons' places, the shape and the conformation. The lowest forms were then relaxed in B3LYP-D4 by PySCF, in C-PCM water with SMD's radii, with def2-SVP on H to F, def2-TZVP on heavier atoms (less the main groups' f functions), and diffuse functions on N, chalcogens and halogens. They were ranked by their free energy in ωB97M-V, the main method, less 8 kJ/mol for each bound water, which is our estimate of its gain from outer waters. The lowest was given outer waters, as were any close second and any likely form with one or two more bound waters, which may last only among outer ones. The lowest of those was then taken, by that method and the potential's vibrations, or by DFT's own where those were in doubt. It's used in every method. The model with no outer waters uses the form from which that cluster was begun, which needn't be its own lowest. Except under its clusters, a species is described below as it is with no outer waters.", "outer_waters": "The learned potential searched about 250 arrangements of the outer waters on that form, and B3LYP-D4 relaxed the whole of the likeliest cluster in which the solute keeps its protons and ligands. Its vibrations are from one-sided differences of DFT's forces, less the potential's estimate of their anharmonic error. A solute X has the chemical potential of X(H₂O)₁₂, less that of (H₂O)₁₂ at a twelfth of the liquid's concentration. One minimum so stands for the liquid's many arrangements. Bound waters may come off as it relaxes, which leaves more than 12 outer ones, and those further ones are subtracted at water's own chemical potential. The solute's conformation isn't searched again among the waters, so it may keep an inner hydrogen bond that they would really open. A free ligand, or an ion with only water's ligands, usually has the mean of two or three independent searches. Any CCSD(T) value with outer waters is ωB97M-V's, plus what CCSD(T) changes in the reaction without them, in which each proton is for this counted as H₃O⁺ less H₂O. There is none if a species has another form among the waters.", "free_energies": "All methods share the terms for nuclear motion: a rigid rotor with B3LYP-D4's unscaled harmonic vibrations, from differences of its forces, with Grimme's free-rotor entropy for modes under about 100 cm⁻¹. Small imaginary wavenumbers, which waters' nearly free turns often give, count as real. The terms include the spin's multiplicity and the symmetry number, which for a complex and its clusters is that of its donors on the nearest ideal polyhedron, halved if it's chiral and its ligand isn't. A linear complex has the whole molecule's, if that is larger. Other forms, conformers and orbital degeneracy aren't counted. Solutes are at 1 mol/L, and water is the pure liquid.", "energies": "Final energies are single points by PySCF, in the def2-TZVPD basis with density fitting, in SMD's continuum of water at 25 °C, with SMD18's radii for Br and I and at least 2 Å for each metal. Elements past Kr have def2's scalar-relativistic core potentials, and there is no other relativity, no spin–orbit coupling and no counterpoise correction. The second continuum is C-PCM, with 1.2 times the van der Waals radii (1.32 Å for H, and at least 2.4 Å for metals) and no surface tensions. The values in a vacuum are on the same structures. There most ions with two or more negative charges don't bind their last electrons, which only the basis holds in.", "water": "With outer waters, a water molecule's chemical potential is the step from (H₂O)₁₂ to (H₂O)₁₃, by the means of about 16 searches of each. Without them, it's that of one molecule in the continuum, at 55.34 mol/L.", "properties": "Charges, spins and Wiberg's bond orders are of ωB97M-V's orbitals in SMD, in intrinsic atomic orbitals that are built on the free atoms' Hartree–Fock orbitals. The frontier levels are that calculation's too, where the lowest empty one is often a diffuse state, and the dipole is about the centre of mass.", "tests": "Of 464 species that were searched again with twice the starts, 13 came out over 14 kJ/mol lower with outer waters, which is 2.5 powers of ten in a constant, and 13 as much higher. The largest fall was 25 kJ/mol. Of 925 searches of outer waters on ions that had several, 1 ended over 25 kJ/mol above their middle one, or the lower of two. Such a stray is left out, but wouldn't be noticed in a complex with a ligand, which nearly always has only one. In 189 reactions with no outer waters, ωB97M-V/def2-QZVPPD was 2.9 kJ/mol from the main method on average (4.2% of their free energies' mean size). In 189 reactions with no outer waters, ωB97M-V by Psi4 was 0.9 kJ/mol from the main method on average (1.3% of their free energies' mean size).", "runs": "The runs below include those on rival forms, whose warnings needn't apply to the forms that are used."}, "results": [{"model": "with 12 outer waters", "equation": "[Bi(H₂O)₈]³⁺ + H₃SiO₄⁻ ⇌ [Bi(H₃SiO₄)(H₂O)₇]²⁺ + H₂O", "known_error": "Against 553 binding constants that were measured, or follow from measured constants, ωB97M-V's values with 12 outer waters were 2.5 powers of ten off on average (50% of their mean size), with a mean error of +1.8. The other methods' average misses were: PBE0-D3(BJ) 3.3, r²SCAN-D4 2.9, CCSD(T) 2.5 (on 131). Between like-charged cases that differ only in the ion or the ligand, the 2741 changes were off by 67% of their measured mean size, and 92% of the 1754 of a power of ten or more had the right sign. Within one oxidation state, the 2708 changes were off by 67% of their measured mean size, and 92% of the 1736 of a power of ten or more had the right sign. The check of ωB97M-V, whose marks were 2 powers of ten, 50% and 85%, was missed. For the 270 with a ligand that we class, like this one, as binding by one donor, the mean error was +0.3, with a standard deviation of 1.9. For the 51 with this case's charges, the mean error was +0.3, with a standard deviation of 2.1. For the 3 with this ion, the mean error was +3.4. For the 5 with this ligand, the mean error was −0.6, with a standard deviation of 1.7.", "scatter": "Independent searches of one solute's outer waters scatter by about 6 kJ/mol, which here is a standard deviation of about 1.4 in the value.", "log₁₀ K of binding": {"ωB97M-V": 6.1, "PBE0-D3(BJ)": 5.5, "r²SCAN-D4": 4.4}, "agreement": "The 3 methods agree in sign, and span 1.7, or 28% of ωB97M-V's value. They share the structures and the model of the water, whose errors aren't in that spread."}, {"model": "with no outer waters", "equation": "[Bi(H₂O)₈]³⁺ + H₃SiO₄⁻ ⇌ [Bi(H₃SiO₄)(H₂O)₇]²⁺ + H₂O", "known_error": "Against 553 binding constants that were measured, or follow from measured constants, ωB97M-V's values with no outer waters were 9.3 powers of ten off on average (185% of their mean size), with a mean error of +9.3. The other methods' average misses were: PBE0-D3(BJ) 10.0, r²SCAN-D4 10.1, LC-ωPBE-D3(BJ) 10.4, CCSD(T) 9.1 (on 188). Between like-charged cases that differ only in the ion or the ligand, the 2741 changes were off by 121% of their measured mean size, and 93% of the 1754 of a power of ten or more had the right sign. Within one oxidation state, the 2708 changes were off by 120% of their measured mean size, and 93% of the 1736 of a power of ten or more had the right sign. The check of ωB97M-V, whose marks were 2 powers of ten, 50% and 85%, was missed. For the 270 with a ligand that we class, like this one, as binding by one donor, the mean error was +6.9, with a standard deviation of 5.1. For the 51 with this case's charges, the mean error was +10.5, with a standard deviation of 5.4. For the 3 with this ion, the mean error was +9.9. For the 5 with this ligand, the mean error was +8.7, with a standard deviation of 4.0.", "log₁₀ K of binding": {"ωB97M-V": 16.2, "PBE0-D3(BJ)": 16.8, "r²SCAN-D4": 16.6, "LC-ωPBE-D3(BJ)": 16.7}, "agreement": "The 4 methods agree in sign, and span 0.6, or 4% of ωB97M-V's value. They share the structures and the model of the water, whose errors aren't in that spread.", "in_another_continuum": {"ωB97M-V in C-PCM": 28.1}}], "free_energy's_parts_kJ_per_mol": {"ωB97M-V energy in a vacuum": -1371.8, "ωB97M-V SMD solvation": 1257.5, "B3LYP-D4 nuclear motion, with spin and symmetry": 21.6, "total with no outer waters": -92.7, "ωB97M-V change to the model with outer waters": 57.9, "total with 12 outer waters": -34.8}, "species": [{"species": "[Bi(H₂O)₈]³⁺", "spin": "singlet", "coordination_number": 8, "shape": "square antiprismatic", "bonds_to_the_centre": [{"donor": "H₂O", "B3LYP-D4_lengths_Å": [2.504, 2.509, 2.511, 2.514, 2.514, 2.516, 2.525, 2.53], "ωB97M-V_bond_orders": [0.24, 0.24, 0.23, 0.23, 0.23, 0.23, 0.23, 0.23]}], "ωB97M-V_charges_e": {"Bi": 1.86, "H₂O, on average": 0.14}, "most_positive_proton": {"on": "O", "ωB97M-V_charge_e": 0.435, "B3LYP-D4_bond_length_Å": 0.972}, "ωB97M-V_levels_eV": {"highest filled": -11.112, "lowest empty": 0.342}, "ωB97M-V_dipole_D": 4.78, "ωB97M-V_SMD_solvation_energy_kJ_per_mol": -1848.2, "B3LYP-D4_zero_point_energy_kJ_per_mol": 506.8, "B3LYP-D4_symmetric_stretch_of_the_bonds_to_the_centre_cm⁻¹": 307, "symmetry_number": 8, "searched": {"relaxations by the learned potential": 264, "constitutions ranked by DFT": 14, "forms that DFT began to relax": 6}, "other_forms": [{"form": "[Bi(H₂O)₉]³⁺", "spin": "singlet", "shape": "tricapped trigonal prismatic", "donors": {"H₂O": 9}, "free_energy_above_it_with_no_outer_waters_kJ_per_mol": {"ωB97M-V": 1.1, "PBE0-D3(BJ)": 6.5, "r²SCAN-D4": 0.2, "LC-ωPBE-D3(BJ)": 7.2}}, {"form": "[Bi(H₂O)₇]³⁺", "spin": "singlet", "shape": "capped trigonal prismatic", "donors": {"H₂O": 7}, "free_energy_above_it_with_no_outer_waters_kJ_per_mol": {"ωB97M-V": 16.7, "PBE0-D3(BJ)": 12.4, "r²SCAN-D4": 18.5, "LC-ωPBE-D3(BJ)": 12.3}}], "forms_compared_with_outer_waters": {"about": "Each is from its own search, and as DFT left it. Their free energies are by ωB97M-V and the learned potential's vibrations, and are unsure by about 10 kJ/mol. ", "forms": [{"form": "[Bi(H₂O)₈]³⁺", "spin": "singlet", "shape": "square antiprismatic", "donors": {"H₂O": 8}, "free_energy_kJ_per_mol": 0}, {"form": "[Bi(H₂O)₈]³⁺", "spin": "singlet", "shape": "dodecahedral", "donors": {"H₂O": 8}, "free_energy_kJ_per_mol": 7}]}, "its_clusters_with_outer_waters": [{"hydrogen_bonds_given_to_the_outer_waters": 15, "hydrogen_bonds_taken_from_them": 6, "ωB97M-V_charge_on_them_e": 0.73, "B3LYP-D4_bonds_to_the_centre_Å": {"H₂O": [2.469, 2.471, 2.498, 2.564, 2.564, 2.583, 2.588, 2.599]}, "ωB97M-V_chemical_potential_less_that_with_no_outer_waters_kJ_per_mol": -25.7}, {"hydrogen_bonds_given_to_the_outer_waters": 16, "hydrogen_bonds_taken_from_them": 6, "ωB97M-V_charge_on_them_e": 0.73, "B3LYP-D4_bonds_to_the_centre_Å": {"H₂O": [2.464, 2.497, 2.508, 2.54, 2.566, 2.571, 2.582, 2.61]}, "ωB97M-V_chemical_potential_less_that_with_no_outer_waters_kJ_per_mol": -30.3}]}, {"species": "H₃SiO₄⁻", "spin": "singlet", "the_ligands'_movable_protons_are_on": {"O": 3}, "most_positive_proton": {"on": "O", "ωB97M-V_charge_e": 0.409, "B3LYP-D4_bond_length_Å": 0.968}, "ωB97M-V_most_negative_donor's_charge_e": -1.24, "ωB97M-V_levels_eV": {"highest filled": -9.673, "lowest empty": 0.75}, "ωB97M-V_dipole_D": 2.56, "ωB97M-V_SMD_solvation_energy_kJ_per_mol": -328.1, "B3LYP-D4_zero_point_energy_kJ_per_mol": 118.1, "symmetry_number": 3, "searched": {"relaxations by the learned potential": 176, "constitutions ranked by DFT": 1, "forms that DFT began to relax": 5}, "its_clusters_with_outer_waters": [{"hydrogen_bonds_given_to_the_outer_waters": 3, "hydrogen_bonds_taken_from_them": 6, "ωB97M-V_charge_on_them_e": -0.26, "ωB97M-V_chemical_potential_less_that_with_no_outer_waters_kJ_per_mol": -28.3}, {"hydrogen_bonds_given_to_the_outer_waters": 3, "hydrogen_bonds_taken_from_them": 6, "ωB97M-V_charge_on_them_e": -0.26, "ωB97M-V_chemical_potential_less_that_with_no_outer_waters_kJ_per_mol": -24.0}, {"hydrogen_bonds_given_to_the_outer_waters": 3, "hydrogen_bonds_taken_from_them": 6, "ωB97M-V_charge_on_them_e": -0.25, "ωB97M-V_chemical_potential_less_that_with_no_outer_waters_kJ_per_mol": -29.5}]}, {"species": "[Bi(H₃SiO₄)(H₂O)₇]²⁺", "spin": "singlet", "coordination_number": 8, "shape": "dodecahedral", "bonds_to_the_centre": [{"donor": "O of H₃SiO₄", "B3LYP-D4_lengths_Å": [2.204], "ωB97M-V_bond_orders": [0.52]}, {"donor": "H₂O", "B3LYP-D4_lengths_Å": [2.529, 2.533, 2.535, 2.536, 2.54, 2.708, 2.71], "ωB97M-V_bond_orders": [0.22, 0.22, 0.22, 0.23, 0.22, 0.14, 0.14]}], "ωB97M-V_charges_e": {"Bi": 1.81, "H₃SiO₄": -0.55, "H₂O, on average": 0.11}, "the_ligands'_movable_protons_are_on": {"O": 3}, "most_positive_proton": {"on": "O", "ωB97M-V_charge_e": 0.431, "B3LYP-D4_bond_length_Å": 0.972}, "ωB97M-V_levels_eV": {"highest filled": -10.618, "lowest empty": 0.426}, "ωB97M-V_dipole_D": 13.67, "ωB97M-V_SMD_solvation_energy_kJ_per_mol": -888.0, "B3LYP-D4_zero_point_energy_kJ_per_mol": 567.6, "symmetry_number": 1, "searched": {"relaxations by the learned potential": 660, "constitutions ranked by DFT": 63, "forms that DFT began to relax": 14}, "other_forms": [{"form": "[Bi(H₃SiO₄)(H₂O)₅]²⁺", "spin": "singlet", "shape": "pentagonal pyramidal", "donors": {"O of H₃SiO₄": 1, "H₂O": 5}, "the_ligands'_movable_protons_are_on": {"O": 3}, "free_energy_above_it_with_no_outer_waters_kJ_per_mol": {"ωB97M-V": -6.6, "PBE0-D3(BJ)": -6.3, "r²SCAN-D4": -0.9, "LC-ωPBE-D3(BJ)": -12.5}}, {"form": "[Bi(H₃SiO₄)(H₂O)₆]²⁺", "spin": "singlet", "shape": "pentagonal bipyramidal", "donors": {"O of H₃SiO₄": 1, "H₂O": 6}, "the_ligands'_movable_protons_are_on": {"O": 3}, "free_energy_above_it_with_no_outer_waters_kJ_per_mol": {"ωB97M-V": 3.4, "PBE0-D3(BJ)": 3.1, "r²SCAN-D4": 6.8, "LC-ωPBE-D3(BJ)": 0.4}}], "B3LYP-D4_harmonic_wavenumbers_cm⁻¹": "28 37 48 53 57 70 74 83 85 97 98 102 109 113 122 129 132 144 146 158 162 170 173 188 198 209 222 226 232 266 276 288 316 321 333 347 364 374 384 391 393 402 410 430 439 456 518 521 526 534 549 760 780 784 814 830 862 914 924 993 1556 1559 1570 1571 1575 1578 1586 3424 3480 3734 3735 3743 3754 3758 3791 3792 3799 3802 3808 3814 3816 3823 3832 3838", "B3LYP-D4_atoms_Å": "Bi 0.000 0.000 0.000; O -0.425 1.378 1.667; Si -0.859 1.183 3.193; O -1.209 2.583 3.966; O 0.368 0.342 3.918; O -2.197 0.225 3.373; O -0.005 2.318 -1.022; O -1.679 -1.475 1.207; O 1.386 -1.092 1.821; O 2.425 0.723 -0.147; O -2.341 0.511 -0.808; O 0.448 -0.121 -2.670; O 0.474 -2.589 -0.637; H -0.620 3.344 3.851; H 0.270 0.043 4.835; H -3.076 0.630 3.310; H -0.089 2.937 -0.278; H 0.838 2.543 -1.448; H -1.255 -2.288 1.525; H -2.027 -1.025 2.012; H 1.183 -2.040 1.865; H 1.134 -0.717 2.699; H 2.749 0.753 -1.063; H 2.981 0.067 0.306; H -2.886 -0.291 -0.880; H -2.349 0.912 -1.692; H -0.006 0.590 -3.150; H 0.090 -0.942 -3.044; H 1.261 -2.656 -1.202; H -0.249 -2.934 -1.185", "forms_compared_with_outer_waters": {"about": "Each is from its own search, and as DFT left it. Their free energies are by ωB97M-V and the learned potential's vibrations, and are unsure by about 10 kJ/mol. ", "forms": [{"form": "[Bi(H₃SiO₄)(H₂O)₇]²⁺", "spin": "singlet", "shape": "dodecahedral", "donors": {"O of H₃SiO₄": 1, "H₂O": 7}, "the_ligands'_movable_protons_are_on": {"O": 3}, "free_energy_kJ_per_mol": 0}, {"form": "[Bi(H₃SiO₄)(H₂O)₅]²⁺", "spin": "singlet", "shape": "pentagonal pyramidal", "donors": {"O of H₃SiO₄": 1, "H₂O": 5}, "the_ligands'_movable_protons_are_on": {"O": 3}, "free_energy_kJ_per_mol": 2}]}, "its_clusters_with_outer_waters": [{"hydrogen_bonds_given_to_the_outer_waters": 14, "hydrogen_bonds_taken_from_them": 7, "ωB97M-V_charge_on_them_e": 0.5, "B3LYP-D4_bonds_to_the_centre_Å": {"O of H₃SiO₄": [2.246], "H₂O": [2.479, 2.558, 2.587, 2.595, 2.606, 2.681, 2.753]}, "ωB97M-V_chemical_potential_less_that_with_no_outer_waters_kJ_per_mol": -6.4}], "the_first_cluster's_B3LYP-D4_atoms_Å": "Bi 0.000 0.000 0.000; O -0.098 1.462 1.702; Si -0.384 1.308 3.282; O -0.600 2.765 4.010; O 0.906 0.534 3.927; O -1.738 0.389 3.561; O 0.156 2.236 -1.308; O -1.657 -1.340 1.466; O 1.446 -1.138 1.846; O 2.359 0.479 -0.595; O -2.384 0.765 -0.522; O -0.361 -0.441 -2.694; O 0.360 -2.586 -0.608; H -1.533 3.058 4.032; H 0.883 0.231 4.876; H -2.556 0.941 3.609; H -0.038 2.979 -0.676; H 1.061 2.382 -1.625; H -1.208 -2.160 1.777; H -1.845 -0.802 2.274; H 1.035 -2.008 2.059; H 1.399 -0.606 2.678; H 2.427 0.411 -1.587; H 2.985 -0.191 -0.231; H -2.939 -0.054 -0.583; H -2.391 1.160 -1.426; H -0.967 0.255 -3.020; H -0.874 -1.282 -2.731; H 1.231 -2.709 -1.067; H -0.346 -2.804 -1.260; O 2.841 -2.857 -1.669; H 3.313 -2.440 -0.912; H 2.939 -2.226 -2.398; O -1.783 -2.741 -2.299; H -2.116 -3.454 -2.864; H -2.529 -2.461 -1.708; O -3.273 3.036 0.875; H -3.064 2.181 0.437; H -2.423 3.522 0.824; O -0.590 3.851 0.670; H -0.062 4.578 1.030; H -0.349 3.036 1.192; O 2.190 0.310 -3.270; H 2.725 -0.321 -3.774; H 1.285 -0.080 -3.219; O -3.420 2.524 3.524; H -4.289 2.716 3.906; H -3.481 2.741 2.554; O -1.923 1.837 -2.993; H -1.155 2.292 -2.582; H -2.365 2.476 -3.571; O 3.785 -1.548 0.571; H 4.617 -1.444 1.057; H 3.052 -1.490 1.231; O 0.018 -3.449 1.881; H 0.076 -4.370 2.173; H 0.173 -3.428 0.903; O -3.508 -1.698 -0.502; H -2.999 -1.760 0.337; H -4.443 -1.943 -0.300; O -6.134 -2.386 -0.058; H -6.658 -1.664 0.326; H -6.239 -3.120 0.569; O 0.830 -0.240 6.488; H 0.324 -1.058 6.620; H 1.709 -0.435 6.851"}], "run_times": ["a search by a learned potential (OrbMol-v2, with a cheap continuum), with single points by B3LYP-D4 in C-PCM water in PySCF, 3 runs (3 to 28 atoms): 18 to 416 s each on 8 vCPUs (AMD EPYC).", "relaxation of the likeliest forms by B3LYP-D4 in C-PCM water, in PySCF, 4 runs (24 to 28 atoms): 236 to 1,213 s each on 8 vCPUs (AMD EPYC, Intel Xeon).", "a search by a learned potential (OrbMol-v2, with a cheap continuum), with single points and forces by B3LYP-D4 in C-PCM water in PySCF (28 atoms): 463 s on 8 vCPUs (AMD EPYC).", "relaxation of the likeliest forms by B3LYP-D4 in C-PCM water, in PySCF, 2 runs (3 to 8 atoms): 17 to 177 s each on 4 vCPUs (AMD EPYC).", "vibrations by B3LYP-D4 in C-PCM water, in PySCF, 2 runs (3 to 8 atoms): 5 to 91 s each on 4 vCPUs (AMD EPYC).", "def2-TZVPD single points in PySCF, in four functionals in SMD water, and in ωB97M-V also in C-PCM and a vacuum, 13 runs (3 to 28 atoms): 11 to 1,145 s each on 4 vCPUs (AMD EPYC, Intel Xeon).", "vibrations by B3LYP-D4 in C-PCM water, in PySCF, 7 runs (22 to 30 atoms): 353 to 1,828 s each on 16 vCPUs (AMD EPYC, Intel Xeon).", "a search of outer waters by a learned potential (OrbMol-v2, with a cheap continuum), 9 runs (44 to 66 atoms): 609 to 1,553 s each on 32 vCPUs (AMD EPYC, Intel Xeon).", "relaxation with outer waters by B3LYP-D4 in C-PCM water, in PySCF, 7 runs (44 to 64 atoms): 348 to 1,197 s each on 16 vCPUs (AMD EPYC, Intel Xeon).", "def2-TZVPD single points in PySCF, in three functionals in SMD water, 6 runs (60 to 66 atoms): 803 to 1,344 s each on 32 vCPUs (AMD EPYC, Intel Xeon).", "vibrations with outer waters by B3LYP-D4 in C-PCM water, in PySCF, 13 runs (44 to 66 atoms): 1,371 to 3,998 s each on 32 vCPUs (AMD EPYC, Intel Xeon).", "def2-TZVPD single points in PySCF, in three functionals in SMD water, 3 runs (44 atoms): 546 to 598 s each on 16 vCPUs (AMD EPYC, Intel Xeon).", "a search by a learned potential (OrbMol-v2, with a cheap continuum), with single points by B3LYP-D4 in C-PCM water in PySCF (30 atoms): 267 s on 16 vCPUs (Intel Xeon).", "a search by a learned potential (OrbMol-v2, with a cheap continuum), with single points and forces by B3LYP-D4 in C-PCM water in PySCF, 2 runs (27 to 30 atoms): 408 to 492 s each on 16 vCPUs (AMD EPYC, Intel Xeon).", "relaxation of the likeliest forms by B3LYP-D4 in C-PCM water, in PySCF (30 atoms): 318 s on 16 vCPUs (Intel Xeon).", "def2-TZVPD single points in PySCF, in four functionals in SMD water, and in ωB97M-V also in C-PCM and a vacuum, 5 runs (27 to 30 atoms): 548 to 1,180 s each on 8 vCPUs (AMD EPYC).", "relaxation with outer waters by B3LYP-D4 in C-PCM water, in PySCF, 2 runs (60 to 66 atoms): 1,330 to 1,757 s each on 32 vCPUs (AMD EPYC, Intel Xeon)."]}